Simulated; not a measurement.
{"formula": "La6Au2C", "space_group": "P2_1/c", "property": "plasma frequency and Fermi velocity", "method": {"name": "r²SCAN", "program": "The DFT code and BoltzTraP2 26.3.1", "known_error": "In our tests on 28 metals, its plasma frequencies missed the measured ones by 13% in the median and were mostly too high, most of all in the magnets Fe and FeSn, at 1.7 and 2.6 times the measured."}, "notes": ["BoltzTraP2 interpolated the bands from 826 irreducible k-points. The sums over the Fermi surface are at 300 K, without spin–orbit coupling. The plasma frequency is Drude's, unscreened. All electrons are taken to have one mean free path λ, which isn't calculated. Correlations that make electrons heavier are left out."], "values": {"plasma_frequency_eV": 1.93, "rms_fermi_velocity_1e5_m_per_s": 2.31, "resistivity_times_mean_free_path_1e-16_ohm_m2": 32.2, "lowest_plasma_frequency_eV": 1.76, "highest_plasma_frequency_eV": 2.05, "resistivity_times_mean_free_path_along_best_axis_1e-16_ohm_m2": 29.5, "resistivity_times_mean_free_path_along_worst_axis_1e-16_ohm_m2": 38.7}, "structure": {"cell": {"a": 6.957, "b": 7.503, "c": 12.425, "beta": 122.93}, "sites": [["La", "4e", 0.1194, 0.027, 0.2383], ["La", "4e", 0.2315, 0.7023, 0.0553], ["La", "4e", 0.3594, 0.1828, 0.0562], ["Au", "4e", 0.3016, 0.0908, 0.7521], ["C", "2a", 0, 0, 0]], "relaxed_in": "r²SCAN", "starting_structure": "a calculated one from the Alexandria database"}, "ground_state": {"method": "r²SCAN", "program": "dft", "energy_above_hull_meV_per_atom": 4, "magnetic_order": "none"}, "notes_on_the_results": {"notes": ["The plasma frequency is 2.05 eV at 20° from the normal to the bc plane, 1.98 along b and 1.76 at 20° from c, with a root mean square of 1.93. On their own k-mesh, these sums have 0.81 states per eV and atom at the Fermi level.", "The resistivity times λ is 29.5 × 10⁻¹⁶ Ω m² at 17° from the normal to the bc plane, 29.9 along b and 38.7 at 17° from c, with a harmonic mean of 32.2."]}, "run_times": {"this_property": ["r²SCAN single point with band energies, 7 runs (18 atoms, 90 k-points): from 29 s (bands at 45 k-points) to 1.8 min (bands at 826 k-points) on 16 vCPUs (AMD EPYC), summing to 8.1 min.", "BoltzTraP2, band interpolation and Boltzmann transport, 4 runs (18 atoms, 13 bands): from 2 s (45 irreducible k-points) to 4 s (826 irreducible k-points) on 4 vCPUs (Intel Xeon), summing to 12 s.", "Together these used 2.2 vCPU-hours."]}}